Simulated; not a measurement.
{"formula": "NaPdBr5", "space_group": "C2/c", "property": "refractive index and optical absorption", "method": {"name": "r²SCAN+rVV10 by independent particles, moved to HSE06's gap, without excitons, local fields, phonons or spin–orbit coupling", "program": "dft"}, "notes": ["Coordinates of k are in the reciprocal axes of the conventional cell."], "caution": "Some of these results are doubtful; see the notes after them.", "values": {"refractive_index_at_589_nm": null, "onset_of_direct_absorption_at_1_per_μm_eV": null}, "structure": {"cell": {"a": 8.222, "b": 11.351, "c": 8.904, "beta": 112.56}, "sites": [["Na", "4e", 0, 0.3758, 0.25], ["Pd", "4a", 0, 0, 0], ["Br", "4e", 0, 0.099, 0.25], ["Br", "8f", 0.121, 0.1934, 0.6211], ["Br", "8f", 0.1966, 0.4249, 0.9393]], "relaxed_in": "r²SCAN+rVV10", "starting_structure": "a calculated one from the Alexandria database"}, "ground_state": {"method": "r²SCAN+rVV10", "program": "dft", "energy_above_hull_meV_per_atom": 62, "magnetic_order": "none"}, "notes_on_the_results": {"notes": ["The unshifted direct gap is under 0.15 eV. The dipoles grow as one over that gap, and a shift doesn't shrink them, so the absorption near the edge can be far too high. So none of the figures in these notes is given as a value.", "Optical spectrum by independent particles, in the DFT code with r²SCAN+rVV10, without excitons, local fields, phonons or spin–orbit coupling. Every transition is moved up by 0.45 eV, which makes the least direct gap 0.54 eV, as in HSE06. The band gap in HSE06 is 0.46 eV, and without phonons nothing is absorbed between the two.", "The transition across r²SCAN+rVV10's least direct gap, at the zone-boundary point k = (0, 1, 0), is forbidden or nearly so: its Kane energy 2|p|²/m is under 0.01 eV. The first one at that point whose mean Kane energy is 1 eV or more lies 2.16 eV higher. But absorption is strong just above that gap, from transitions at other k-points, so this one doesn't describe the edge, which is given no Kane energy.", "Averaged over polarisations, absorption reaches 1 per μm (10⁴ cm⁻¹) at 0.55 eV, which is 0.09 eV above the band gap of 0.46 eV, and 10 per μm at 0.60 eV. At 589 nm (2.10 eV) it is 29 per μm.", "Some polarisation reaches 1 per μm at 0.54 eV, and at 0.81 eV all of them do, a spread of 0.27 eV. The first polarisation lies at 9° from c and the last perpendicular to the bc plane, 80° apart.", "Up to 8 eV, the mean ε₂, smoothed by 0.1 eV, has peaks of 20 at 0.7 eV, 11 at 2.3 eV and 5.3 at 4.0 eV.", "With the ions held, the mean permittivity is 15.84 in the static limit, for a long-wave index of 3.98 and a birefringence of 2.505. At 589 nm the mean refractive index is 3.20 (1.82 at 3° from c, 3.66 along b and 3.95 nearly perpendicular to the bc plane), with a birefringence of 2.123. That photon's energy lies above the direct gap, so the index there is the real part of a complex one, and can change fast with the wavelength. The mean index doesn't rise from 656 nm to 486, where it is 3.03 and 2.29, so it has no Abbe number.", "Sunlight (AM1.5G) offers 66.8 mA/cm² above the band gap of 0.46 eV, of which a film 500 nm thick on a mirror, with no reflection at its front, absorbs 64.9 by direct transitions. With only the radiative loss of a perfect absorber with that gap, the film's efficiency would be 12.3%.", "The shift exceeds the gap that it corrects, so the strength of the absorption near the edge is uncertain.", "The remaining notes are on the crystal's structure and ground state.", "In r²SCAN+rVV10, a gap as narrow as this crystal's is often half the real one, or less."], "on_the_method": {"known_error": "Our tests don't cover a spectrum that fails its checks."}}, "run_times": {"this_property": ["HSE06 single point with band energies, 2 runs (14 atoms, 45 k-points): 58 s (bands at 10 k-points) and 65 s (bands at 5 k-points) on 16 vCPUs (Intel Xeon).", "HSE06 single point (14 atoms, 45 k-points): 29 s on 16 vCPUs (Intel Xeon).", "r²SCAN+rVV10 single point with independent-particle optics (14 atoms, 180 k-points, 141 bands, k·p interpolation between the k-points): 61 s on 16 vCPUs (Intel Xeon).", "r²SCAN+rVV10 single point with independent-particle optics (14 atoms, 180 k-points, 1 k-point for the optics, 29 empty bands): 26 s on 16 vCPUs (Intel Xeon).", "Together these used 64 vCPU-minutes."]}}